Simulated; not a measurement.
{"material": "amorphous Hf₆₈Nb₂₁Bi₁₁ oxide", "family": "optical oxide films and glasses", "design": {"base": "Hf", "second": "Nb", "second_percent": 21, "third": "Bi", "third_percent": 11, "fourth": null, "fourth_percent": 0}, "nominal_atomic_percent": {"Bi": 3.61, "Hf": 22.3, "Nb": 6.89, "O": 67.21}, "method": "One cell of this glass, which learned potentials quenched from the melt and DFT then relaxed. One cell's values scatter about the glass's. Springs kept the hot anions from pairing. So fast a quench leaves more disorder than a real glass has, and the composition may really crystallise or unmix. VASP then calculated the cells in r²SCAN+rVV10 at one k-point, without spin. A cell counts as relaxed if no force is over 0.15 eV/Å. A learned potential proposes how the ions follow a strain or a field, and directions in which it slides are pinned. That can leave one cell's modulus a fifth too high. The moduli are Voigt's averages, an upper bound. Neighbours are counted within 1.32 times the cation's usual distance to its three nearest anions, and their means are over the cations. The mean bond length averages each kind of bond's median. The formation energy is from the elements' crystals and molecules, whose runs had their own cutoff and k-meshes, with no correction. The electrons' responses are plain r²SCAN's. The spectrum is of independent electrons on a finer mesh, with the empty bands raised by HSE06's shift. Tauc's line is fitted where α is 30,000 to 200,000 per cm, and no gap is given where it ends well below the cells' lowest transitions. The index is at 633 nm, from ε∞ in a finite field, with that spectrum's dispersion.", "check_against_measurements": {"summary": "Against measurements on dense films and bulk glasses of oxides and oxynitrides, this method's mean error, and its root-mean-square error in a change, were: density 1% low and 5% (45 cases); Young's modulus 18% low and 21% (29 cases); index 1% high and 3% (34 cases); dielectric constant κ 3% low and 37% (76 cases); Tauc gap 13% low and 23% (31 cases, and 1 with no value). Over amorphous materials of all sorts, they were 1% high and 2% for 50 bond lengths, and 1% high and 13% for 53 coordination numbers. No formation energy or thermal conductivity was compared.", "properties": {"density": {"bar": "met", "least_change_taken_as_resolved": "12%"}, "Young's modulus": {"bar": "missed, with an error in a change of 21% (23% among films), against a bar of 11% and 64% for predicting no change", "least_change_taken_as_resolved": "26%"}, "refractive index": {"bar": "missed, with an error in a change of 4.1% among films, against a bar of 3.5% and 19% for predicting no change", "least_change_taken_as_resolved": "7%"}, "dielectric constant κ": {"bar": "missed, with an error in a change of 37% (45% among films), against a bar of 15% and 90% for predicting no change", "least_change_taken_as_resolved": "57%"}, "Tauc gap": {"bar": "missed, with an error in a change of 23%, against a bar of 9% and 39% for predicting no change", "least_change_taken_as_resolved": "26%"}, "mean bond length": {"bar": "missed, with an error in a change of 2.7% among films, against a bar of 2% and 22% for predicting no change", "least_change_taken_as_resolved": "4%"}, "mean coordination number": {"bar": "missed, with an error in a change of 13% (15% among films), against a bar of 10% and 69% for predicting no change", "least_change_taken_as_resolved": "17%"}}}, "atoms_in_the_cell": {"Bi": 3, "Hf": 22, "Nb": 7, "O": 66}, "density_g_per_cm3": 8.323, "youngs_modulus_gpa": 125.551, "mean_coordination": 6.25, "mean_bond_length_angstrom": 2.104, "formation_energy_ev_per_atom": -3.357, "static_dielectric_constant": 21.712, "refractive_index": 2.179, "tauc_gap_ev": 4.344, "bulk_modulus_gpa": 118.687, "shear_modulus_gpa": 47.424, "electronic_dielectric_constant": 4.569, "hse06_gap_between_levels_at_gamma_ev": 4.315, "failures": [], "structure_from_the_learned_potential": {"cubic_cell_side_angstrom": 10.761, "positions_angstrom": {"Bi": [[3.302, 7.221, 7.66], [0.625, 2.825, 3.303], [7.48, 8.504, 4.726]], "Hf": [[7.759, 9.088, 1.166], [3.009, 8.923, 4.755], [5.334, 0.117, 3.557], [0.646, 5.305, 8.465], [5.202, 2.974, 1.036], [7.944, 5.131, 9.79], [10.518, 9.948, 3.209], [6.786, 5.301, 2.352], [0.294, 2.568, 6.842], [4.748, 4.647, 8.931], [2.598, 0.595, 1.508], [8.162, 1.428, 2.187], [9.398, 4.998, 5.117], [7.751, 1.732, 8.673], [4.98, 7.284, 0.395], [2.669, 10.71, 8.377], [5.568, 10.438, 6.73], [3.89, 5.666, 4.113], [5.415, 0.143, 10.368], [8.049, 1.632, 5.385], [10.605, 10.221, 10.467], [10.443, 2.667, 10.535]], "Nb": [[6.482, 5.09, 6.198], [3.538, 2.538, 6.073], [10.666, 8.243, 6.325], [2.235, 7.961, 1.777], [7.689, 8.677, 8.618], [9.828, 6.296, 2.172], [2.587, 4.516, 1.25]], "O": [[9.583, 9.187, 4.857], [9.197, 0.785, 3.834], [1.981, 1.381, 7.238], [2.677, 5.284, 8.524], [2.316, 4.925, 3.076], [3.514, 9.587, 6.813], [4.715, 0.172, 8.465], [6.301, 8.614, 7.318], [3.11, 6.331, 0.785], [3.06, 6.984, 5.472], [7.94, 6.146, 6.309], [0.896, 7.171, 7.64], [9.689, 2.63, 1.711], [9.55, 0.966, 9.672], [9.247, 8.105, 2.404], [9.443, 10.473, 1.569], [8.298, 5.894, 3.567], [0.918, 1.194, 0.343], [7.457, 6.962, 9.183], [0.932, 4.175, 0.569], [1.227, 9.581, 1.221], [4.871, 5.722, 7.002], [3.786, 3.85, 10.563], [8.562, 5.492, 1.055], [5.097, 9.302, 4.88], [6.733, 1.59, 3.731], [7.309, 10.452, 5.58], [4.457, 1.017, 5.352], [7.199, 0.293, 0.794], [3.408, 10.271, 3.145], [1.108, 9.717, 9.023], [9.237, 1.708, 7.138], [1.784, 3.022, 5.409], [7.021, 3.27, 1.885], [3.666, 8.777, 0.721], [4.756, 6.667, 9.344], [6.897, 9.681, 2.957], [1.104, 0.68, 3.139], [5.922, 5.844, 4.383], [8.568, 3.22, 9.826], [6.576, 7.223, 1.663], [3.006, 2.617, 1.856], [6.734, 4.366, 8.152], [8.981, 8.935, 10.266], [7.581, 3.726, 5.404], [7.159, 10.593, 8.875], [3.302, 0.41, 10.358], [10.54, 5.031, 3.368], [6.101, 4.955, 0.035], [9.878, 5.621, 9.568], [4.349, 3.885, 5.101], [9.171, 8.711, 7.479], [10.407, 6.769, 5.286], [4.776, 4.729, 2.284], [3.647, 7.492, 3.087], [1.256, 9.397, 5.825], [1.344, 8.492, 3.457], [5.975, 2.111, 10.061], [0.671, 6.875, 1.328], [9.94, 2.929, 4.974], [6.155, 8.923, 10.517], [10.571, 4.589, 6.793], [4.866, 0.933, 1.593], [6.636, 1.612, 6.965], [0.576, 3.204, 8.745], [4.133, 3.065, 7.707]]}}, "structure_relaxed_by_dft": {"cubic_cell_side_angstrom": 10.769, "positions_angstrom": {"Bi": [[3.309, 7.245, 7.668], [0.583, 2.788, 3.306], [7.454, 8.489, 4.747]], "Hf": [[7.785, 9.074, 1.172], [3.001, 8.952, 4.756], [5.35, 0.116, 3.555], [0.635, 5.326, 8.471], [5.198, 2.973, 1.042], [7.946, 5.143, 9.83], [10.519, 9.931, 3.221], [6.801, 5.296, 2.376], [0.275, 2.577, 6.86], [4.711, 4.629, 8.918], [2.598, 0.598, 1.514], [8.16, 1.414, 2.182], [9.41, 5.017, 5.128], [7.765, 1.722, 8.694], [5.044, 7.244, 0.36], [2.673, 10.736, 8.401], [5.572, 10.457, 6.737], [3.903, 5.689, 4.126], [5.425, 0.127, 10.391], [8.053, 1.639, 5.393], [10.618, 10.231, 10.481], [10.447, 2.67, 10.535]], "Nb": [[6.505, 5.105, 6.24], [3.505, 2.519, 6.059], [10.669, 8.261, 6.334], [2.285, 7.973, 1.765], [7.685, 8.685, 8.632], [9.862, 6.278, 2.18], [2.591, 4.532, 1.272]], "O": [[9.561, 9.172, 4.851], [9.217, 0.797, 3.837], [1.973, 1.414, 7.286], [2.671, 5.295, 8.515], [2.322, 4.954, 3.085], [3.489, 9.649, 6.789], [4.724, 0.119, 8.494], [6.305, 8.618, 7.312], [3.153, 6.334, 0.775], [3.052, 7.019, 5.469], [7.959, 6.182, 6.325], [0.886, 7.186, 7.642], [9.671, 2.617, 1.683], [9.555, 0.969, 9.687], [9.285, 8.1, 2.386], [9.455, 10.471, 1.572], [8.32, 5.929, 3.578], [0.919, 1.2, 0.348], [7.442, 6.976, 9.233], [0.93, 4.174, 0.584], [1.255, 9.574, 1.187], [4.839, 5.7, 6.954], [3.799, 3.869, 10.576], [8.59, 5.467, 1.069], [5.103, 9.317, 4.881], [6.743, 1.6, 3.739], [7.303, 10.469, 5.584], [4.473, 1.029, 5.336], [7.209, 0.28, 0.785], [3.423, 10.272, 3.131], [1.102, 9.736, 9.016], [9.238, 1.703, 7.152], [1.74, 2.959, 5.392], [7.019, 3.267, 1.881], [3.716, 8.757, 0.696], [4.766, 6.647, 9.312], [6.925, 9.7, 2.954], [1.113, 0.648, 3.12], [5.935, 5.811, 4.392], [8.577, 3.235, 9.809], [6.615, 7.221, 1.673], [3.035, 2.627, 1.842], [6.719, 4.404, 8.177], [8.991, 8.959, 10.265], [7.584, 3.741, 5.429], [7.166, 10.594, 8.888], [3.309, 0.4, 10.378], [10.548, 5.005, 3.385], [6.1, 5.014, 0.08], [9.867, 5.655, 9.571], [4.246, 3.877, 5.067], [9.167, 8.728, 7.483], [10.425, 6.776, 5.298], [4.781, 4.744, 2.298], [3.666, 7.51, 3.088], [1.221, 9.435, 5.796], [1.364, 8.516, 3.442], [5.976, 2.111, 10.074], [0.713, 6.852, 1.364], [9.912, 2.935, 4.995], [6.184, 8.916, 10.518], [10.593, 4.6, 6.792], [4.879, 0.935, 1.597], [6.639, 1.618, 6.982], [0.566, 3.232, 8.758], [4.128, 3.066, 7.687]]}}, "run_times": ["melt and quench on the learned potential PET-MAD-S 1.6 (with VASP's single points, to correct its pressure), 6 runs (97 to 103 atoms): 9,303 to 10,009 s each on 4 vCPUs (AMD EPYC).", "r²SCAN+rVV10 relaxation in VASP, 6 runs (97 to 103 atoms): 473 to 1,132 s each on 16 vCPUs (AMD EPYC, Intel Xeon).", "r²SCAN response to a field in VASP, 4 runs (97 to 103 atoms): 2,060 to 2,469 s each on 16 vCPUs (AMD EPYC, Intel Xeon).", "r²SCAN response to a field in VASP (again, by damped steps, as the Born charges had missed their sum rule), 3 runs (97 to 103 atoms): 3,514 to 6,126 s each on 16 vCPUs (AMD EPYC).", "r²SCAN+rVV10 force constants in VASP, 4 runs (97 to 103 atoms): 522 to 1,095 s each on 16 vCPUs (AMD EPYC, Intel Xeon).", "r²SCAN+rVV10 elastic constants in VASP, 6 runs (97 to 103 atoms): 958 to 2,336 s each on 16 vCPUs (AMD EPYC, Intel Xeon).", "HSE06 levels in VASP, 4 runs (97 to 103 atoms): 297 to 421 s each on 16 vCPUs (AMD EPYC).", "r²SCAN optical spectrum in VASP, 4 runs (97 to 103 atoms): 865 to 1,770 s each on 16 vCPUs (AMD EPYC, Intel Xeon)."]}